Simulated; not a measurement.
{"formula": "K3AlF6", "space_group": "Fm-3m", "property": "Bader charges", "method": {"name": "r²SCAN, with Bader's analysis of the density", "program": "our DFT code", "known_error": "In our tests on over 100 crystals, our DFT code's and VASP's mean charges of an element differed by 0.01 e in the median, and by about 0.3 e at most, in perchlorates, where our DFT code's match a calculation with all the electrons."}, "notes": ["A Bader charge is not an oxidation state: in a salt it's usually smaller, and in an alloy it also counts how the atoms share the space.", "Our own script averages the atoms' charges, and gives any maximum of the density on a bond between two like atoms of a non-metal or metalloid to those atoms.", "The remaining notes are on the crystal's structure and ground state.", "A real form can lie above another if it is made at high pressure or temperature. DFT can also misrank two forms, as r²SCAN puts rutile above anatase, and hcp Co above bcc.", "The gap of a halide in r²SCAN is typically 25 to 35% too narrow, by our tests."], "caution": "The crystal's structure or ground state is in some doubt; see the notes after the results.", "values": {"mean_charges_e": {"K": 0.9, "Al": 2.63, "F": -0.89}, "mean_basin_volumes_Å3": {"K": 19.5, "Al": 3.0, "F": 15.7}}, "structure": {"cell": {"a": 8.546}, "sites": [["K", "4a", 0, 0, 0], ["K", "8c", 0.25, 0.25, 0.25], ["Al", "4b", 0.5, 0.5, 0.5], ["F", "24e", 0.2885, 0, 0]], "relaxed_in": "r²SCAN", "starting_structure": "a calculated one from the Materials Project"}, "ground_state": {"method": "r²SCAN", "program": "our DFT code", "energy_above_hull_meV_per_atom": 18, "magnetic_order": "none"}, "notes_on_the_results": {"notes": ["The remaining notes are on the crystal's structure and ground state.", "The crystal lies 18 meV per atom above another structure of this formula, one from the Materials Project in space group I4/m."]}, "run_times": {"this_property": ["Our DFT code, r²SCAN single point with Bader charges (10 atoms, 6×6×6 k-mesh): 5 s on 4 vCPUs (AMD EPYC)."]}}